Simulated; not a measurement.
{"step": "CHCHCHCCHO* → CHCHCHCCO* + H*", "face": "Cu(111)", "about": "Part of a network of reactions for the thermal atomic layer deposition of Cu on itself. The slab was cut from the crystal at rev-vdW-DF2's lattice (a = 3.608 Å), and is 6.2 Å thick, with its lowest 50% of atoms held. In rev-vdW-DF2's tests of this slab with Cl, CO and an adatom, a finer k-mesh than the energies' moved an energy of adsorption by up to 0.02 eV (1.4%), a wider cell (where the site was the same) by 0.03 eV (2.2%), and more held layers by 0.04 eV (3.0%), where the percentages are of those energies' mean size.", "method": "Plane-wave PAW DFT in our DFT code. rev-vdW-DF2 made the structures and vibrations, from starts that learned potentials proposed, and r²SCAN+rVV10, optB88-vdW and RPBE are single points on those structures. optB88-vdW is close kin to rev-vdW-DF2, so their agreement shows little, and RPBE has no dispersion, so it binds large fragments too weakly. A star marks what is adsorbed. Each fragment is alone in its cell on a clean face, where a film that grows is crowded and rough. Energies are electronic, with no zero-point energy unless they say so. The slab is Cu64, with its lowest 32 atoms held, in a cell of 0.90 nm² by 22.5 Å, with a dipole correction. Its k-mesh is 2×2 shifted for structures and 4×4 shifted for energies, which are extrapolated from a Gaussian smearing of 0.2 eV. Each energy had a search for lower electronic states. rev-vdW-DF2's also tested for a magnet, and the other methods have spin only where it found one. Wavenumbers are with the slab held still, so by the reduced mass the stretch of a bond to one of its atoms is too low, by up to about half where that atom is much the lighter. Reactants and products are each at their lowest found, and apart, from runs that aren't among those timed here. Atoms count as bonded within 1.22 times the sum of their covalent radii plus 0.1 Å, and hollows of different stacking aren't told apart.", "search": "The learned potential PET-MAD began 18 scans and 40 guesses with the bonds half made, and refined the lowest, which it also tried at 24 other places. Another learned potential climbed from 32 copies of the lowest tops. DFT tried 3 of the lowest paths, and a lower one may exist. Moves between sites and conformers are taken to be faster than the step. One calculator jumped between all these structures, which is the likely cause of any warning on its trajectory's energy.", "known_errors": ["Against 15 barriers of small molecules on Ru, Rh, Ir and NiAl, derived from measurements (three are those of functionals that match molecular beams, one of them RPBE), the mean absolute error was 0.41 eV (46% of the mean size) in rev-vdW-DF2, 0.50 (55%) in r²SCAN+rVV10, 0.35 (39%) in optB88-vdW and 0.16 (18%) in RPBE. On average rev-vdW-DF2 put the 7 from the gas 0.56 eV (77%) too low, the 5 splittings on the surface 0.29 eV (31%) too low and the 3 recombinations 0.28 eV (22%) too high. In rev-vdW-DF2, 29 differences between them of over 0.2 eV (0.87 on average) were 58% off, and 86% had the right sign. So rev-vdW-DF2 missed our pass mark (0.2 eV and 25%, with differences under 50% off and 85% right in sign). RPBE met it. Trends between faces are barely tested. No measured case had a halogen, a precursor or a large ligand, or was on Mo or a silicide.", "A random 162 steps were searched again on PET-MAD alone, about three times as hard and from another seed. In rev-vdW-DF2 its top was over 0.1 eV lower (about 14% of a typical barrier) in 24, and that much higher in 11. Only 10 of the lower ones were converged saddles that lead to the products, and those were at most 0.5 eV lower.", "As a test of the program alone, VASP made r²SCAN+rVV10 single points on the same structures for 1099 steps of smaller fragments without spin. Its barriers differed from our DFT code's by a mean 0.004 eV (0.6% of their mean size), and by at most 0.03."], "outcome": "The top is a saddle that was converged on DFT's forces, with a negative curvature along its mode. DFT relaxations from its two sides gave the structures before and after it. Those could stop at 0.05 eV/Å, so either may be a shelf and no true minimum.", "top_above_the_reactants_eV": {"rev-vdW-DF2": 0.94, "r²SCAN+rVV10": 0.97, "optB88-vdW": 1.02, "RPBE": 0.89, "range": "0.13 eV, 14% of their mean size (0.08 eV without RPBE)"}, "reaction_energy_eV": {"rev-vdW-DF2": 0.45, "r²SCAN+rVV10": 0.34, "optB88-vdW": 0.55, "RPBE": 0.48, "range": "0.21 eV, 46% of their mean size (0.21 eV without RPBE)", "signs": "agree"}, "rates": {"about": "By transition-state theory, at kT/h over the highest in free energy of the top and the two sides, with no tunnelling, diffusion or count of equivalent paths. Where two fragments meet, a constant is per site, and is to be multiplied by both coverages. The adsorbate's atoms vibrate harmonically on a rigid slab, with imaginary modes and those under 50 cm⁻¹ raised to that, which understates the entropy of what is loosely bound.", "°C": [200, 300, 400], "forward": {"rev-vdW-DF2_zero_point_change_to_the_top_eV": -0.19, "rev-vdW-DF2_prefactor_over_the_top_at_300_°C_per_s": "2.3e+13", "log10_rate_constant_per_s": {"rev-vdW-DF2": [5.3, 6.8, 7.9], "r²SCAN+rVV10": [4.9, 6.4, 7.6], "optB88-vdW": [4.4, 6.1, 7.2], "RPBE": [5.7, 7.2, 8.2], "range": [1.3, 1.1, 1.0], "range_without_RPBE": [0.9, 0.7, 0.7]}}, "backward": {"rev-vdW-DF2_zero_point_change_to_the_top_eV": -0.04, "rev-vdW-DF2_prefactor_over_the_top_at_300_°C_per_s": "8.8e+12", "log10_rate_constant_per_s": {"rev-vdW-DF2": [8.2, 9.0, 9.7], "r²SCAN+rVV10": [6.5, 7.7, 8.5], "optB88-vdW": [8.4, 9.2, 9.8], "RPBE": [8.9, 9.7, 10.2], "range": [2.4, 2.0, 1.7], "range_without_RPBE": [1.9, 1.5, 1.3]}}}, "in_rev-vdW-DF2": {"apart": {"CHCHCHCCHO*": "C to 3 Cu; C to 2 Cu; O to 1 Cu", "CHCHCHCCO*": "C to 3 Cu; C to 1 Cu (×2); C to 2 Cu", "H*": "H to 3 Cu"}, "along_the_path": {"before": {"eV_against_the_top_on_the_structures_mesh": -0.38, "parting_C8–H9_Å": 1.16, "bonded": "C to 3 Cu; C to 2 Cu"}, "top": {"eV_against_the_top_on_the_structures_mesh": 0.0, "parting_C8–H9_Å": 1.75, "bonded": "C to 3 Cu; C to 2 Cu; C to 1 Cu; H to 2 Cu"}, "after": {"eV_against_the_top_on_the_structures_mesh": -0.34, "parting_C8–H9_Å": 2.77, "bonded": "C to 3 Cu; C to 2 Cu; H to 3 Cu"}}, "at_the_top": {"bonds_to_the_slab_Å": {"C1–Cu(s)": [2.01, 2.06, 2.26], "C7–Cu(s)": [2.06, 2.08], "C8–Cu(s)": [2.24], "H9–Cu(s)": [1.66, 1.71]}, "own_bonds_Å": {"C1–C3": 1.41, "C3–C5": 1.4, "C5–C7": 1.42, "C7–C8": 1.43, "C8–O10": 1.19}, "bader_charge_e": -0.96, "bader_charges_e": {"C1": -0.41, "C3": 0.0, "C5": -0.01, "C7": -0.26, "C8": 0.87, "O10": -1.06}, "work_function_eV": {"clean": 5.02, "with_it": 4.83}, "d_band_centre_of_the_bonded_atoms_when_clean_eV": -2.44, "largest_move_of_a_slab_atom_Å": 0.16, "wavenumbers_cm-1": "533i 56 77 95 199 213 232 246 278 361 401 475 548 629 678 818 888 917 970 1024 1185 1246 1247 1250 1399 1414 1791 2776 3003 3024", "structure_Å": "C1 0.00 0.00 1.54; H2 -1.00 0.32 1.92; C3 0.82 -0.25 2.65; H4 0.34 -0.20 3.64; C5 2.19 -0.55 2.72; H6 2.55 -0.86 3.71; C7 3.19 -0.48 1.70; C8 4.45 -0.98 2.17; H9 5.72 -0.45 1.10; O10 5.01 -1.32 3.16; Cu(s) 1.05 0.80 0.02; Cu(s) -0.15 -1.46 0.09; Cu(s) -1.46 0.79 0.01; Cu(s) 2.45 -1.48 0.04; Cu(s) 3.57 0.78 0.13; Cu(s) 5.00 -1.51 0.06; Cu(s) 6.21 0.77 0.00"}}, "run_times": ["a search for a fragment's poses with the learned potential PET-MAD (74 atoms): 683 s on 16 vCPUs (Intel Xeon).", "a search for a step's saddles with the learned potential PET-MAD (74 atoms): 1,071 s on 16 vCPUs (Intel Xeon).", "rev-vdW-DF2 search for a saddle and its ends in our DFT code, with the learned potential PET-MAD choosing the steps, 2 runs (74 atoms): 537 to 895 s each on 16 vCPUs (Intel Xeon).", "rev-vdW-DF2 relaxation of a slab in our DFT code (64 atoms): 33 s on 16 vCPUs (AMD EPYC).", "rev-vdW-DF2 single point on a slab in our DFT code, with a search for lower electronic states, 3 runs (64 to 74 atoms): 61 to 1,172 s each on 16 vCPUs (AMD EPYC, Intel Xeon).", "r²SCAN+rVV10 single point on a slab in our DFT code, with a search for lower electronic states, 2 runs (64 to 74 atoms): 156 to 234 s each on 16 vCPUs (AMD EPYC).", "optB88-vdW single point on a slab in our DFT code, with a search for lower electronic states, 2 runs (64 to 74 atoms): 51 to 127 s each on 16 vCPUs (AMD EPYC, Intel Xeon).", "RPBE single point on a slab in our DFT code, with a search for lower electronic states, 2 runs (64 to 74 atoms): 42 to 54 s each on 16 vCPUs (AMD EPYC).", "searches for saddles and their ends with a learned potential, and not DFT (74 atoms): 15 s on one shared H100.", "rev-vdW-DF2 force constants of an adsorbate by finite differences in our DFT code, 2 runs (74 atoms): 755 to 3,749 s each on 16 vCPUs (Intel Xeon)."]}